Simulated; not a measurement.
{"formula": "Ta2NbRh", "space_group": "P4/mmm", "property": "Bader charges", "method": {"name": "r²SCAN, with Bader's analysis of the density", "program": "our DFT code", "known_error": "In our tests on over 100 crystals, our DFT code's and VASP's mean charges of an element differed by 0.01 e in the median, and by about 0.3 e at most, in perchlorates, where our DFT code's match a calculation with all the electrons."}, "notes": ["A Bader charge is not an oxidation state: in a salt it's usually smaller, and in an alloy it also counts how the atoms share the space.", "Our own script averages the atoms' charges, and gives any maximum of the density on a bond between two like atoms of a non-metal or metalloid to those atoms.", "Electrons between the atoms, as in an electride, count as an atom's unless the density has a maximum there.", "The values leave out spin–orbit coupling."], "structure": {"cell": {"a": 3.252, "c": 6.388}, "sites": [["Ta", "2g", 0, 0, 0.2526], ["Nb", "1c", 0.5, 0.5, 0], ["Rh", "1d", 0.5, 0.5, 0.5]], "relaxed_in": "r²SCAN", "starting_structure": "a calculated one from the Open Quantum Materials Database"}, "values": {"mean_charges_e": {"Ta": 0.58, "Nb": 0.16, "Rh": -1.31}, "mean_basin_volumes_Å3": {"Ta": 16.1, "Nb": 16.0, "Rh": 19.2}}, "ground_state": {"method": "r²SCAN", "program": "our DFT code", "energy_above_hull_meV_per_atom": 67, "magnetic_order": "none"}, "notes_on_the_results": {"notes": ["The remaining notes are on the crystal's structure and ground state.", "Another structure of this formula, one from OQMD in space group Ama2, lies 66 meV per atom below the crystal."]}, "run_times": {"this_property": ["Our DFT code, r²SCAN single point with Bader charges (4 atoms, 3,150 k-points): 21 s on 4 vCPUs (Intel Xeon)."]}}